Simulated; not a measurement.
{"formula": "GeO2", "space_group": "Pbcn", "property": "point defect", "of": {"defect": "Al on Ge's site"}, "method": {"name": "DD-RSH-CAM supercell at one k-point, with the atoms held where r²SCAN left them after a search in PBEsol, and corrected for its size", "program": "VASP 6.6.1, with our DFT code for the band gap and the permittivities, and pydefect 0.10.1 for the correction", "known_error": "Four deep acceptors' levels were 0.4 to 1.2 eV deeper than measured."}, "notes": ["Charges from +1 to −1 were calculated, in a supercell of 96 atoms whose images lie 10.1 Å apart. There, at one mean-value k-point, away from Γ, VASP relaxed eight defect structures with PBEsol, and then, with r²SCAN, the best at each charge that the defect held. A relaxation stops, often at its first step in the second functional, once it is predicted to gain under 4 meV more in the first or 8 meV in the second, and that gain is counted. One that runs out of steps may have up to 50 meV left. The size correction (after Kumagai and Oba) uses a static permittivity of 12.0 to 13.7 by axis.", "VASP then ran DD-RSH-CAM on four of the defect's structures and on the perfect cell, with the atoms held. Those are the states that were stable in r²SCAN or might become so, and the hybrid hasn't tested any other charge. The valence-band top is the perfect cell's highest level, moved by r²SCAN's step from its k-point to the true top, and the gap of 5.2 eV is DD-RSH-CAM's by our DFT code. DD-RSH-CAM's share of exact exchange falls from 100% at short range to 24% at long range, which is the inverse of the crystal's electronic permittivity, and is half way between at 0.3 Å.", "This Al has no valence electron left to give once the defect's charge is −1, so at +1 the further holes are on the host's atoms, some of which may have formed a new bond. Only the nearest neighbours are listed, so longer bonds may be left out.", "The remaining notes are on the crystal's structure and ground state.", "The gap in r²SCAN is typically 20 to 30% too narrow, by our tests."], "caution": "Some of these results are doubtful; see the notes after them.", "structure": {"cell": {"a": 4.31, "b": 5.326, "c": 4.771}, "sites": [["Ge", "4c", 0, 0.1578, 0.25], ["O", "8d", 0.2319, 0.1133, 0.5794]], "relaxed_in": "r²SCAN", "starting_structure": "a calculated one from the Materials Project"}, "values": {"host_band_gap_eV": 5.25, "stable_charges": [1, 0, -1], "further_charges_may_be_stable": true, "transition_levels": [{"charges": "+1/0", "above_valence_band_eV": 0.65, "below_conduction_band_eV": 4.59}, {"charges": "0/-1", "above_valence_band_eV": 1.74, "below_conduction_band_eV": 3.51}]}, "ground_state": {"method": "r²SCAN", "program": "our DFT code", "energy_above_hull_meV_per_atom": 36, "magnetic_order": "none"}, "notes_on_the_results": {"notes": ["As the Fermi level rises through the gap, the defect's charge goes from +1 to 0, then −1. (+1/0) lies 0.65 eV above the valence-band top and 4.59 eV below the conduction-band bottom. (0/−1) lies 1.74 eV above the valence-band top and 3.51 eV below the conduction-band bottom.", "Counting from the valence-band top, the study from r²SCAN's energies, in HSE06's gap of 4.0 eV, has (0/−1) at 1.25 eV. That puts (0/−1) 2.73 eV below HSE06's conduction-band bottom. That study's energy at a charge of 0 isn't plain r²SCAN's, whose self-interaction tends to spread a carrier. The trapped hole's energy is taken from its orbital, as calculated in the same structure without that carrier.", "At a charge of −1, it has 6 O at 1.86 to 1.93 Å, where Ge had 6 O at 1.87 to 1.94 Å. At a charge of 0, with one unpaired electron and 88% of the atoms' spin on two O, it has 6 O at 1.82 to 1.97 Å, where Ge had 6 O at 1.87 to 1.94 Å. At a charge of +1, it has 6 O at 1.77 to 1.98 Å, where Ge had 6 O at 1.87 to 1.94 Å, and lies 0.3 Å off the site, and one O atom has moved 0.8 Å off its site.", "At a charge of +1, DD-RSH-CAM leaves a force of 1.3 eV/Å, net of any in the perfect cell, on an atom, so that state might gain up to some tenths of an eV by relaxing. With self-interaction taken out, the study in r²SCAN traps a hole 1.25 eV from the valence-band top, at a charge of 0. Methods can differ by half an eV or more on such a carrier, even on one structure.", "No starting structure put a second hole into the first one's distortion, so a state with two may lie lower than any here, which would deepen its level or add one.", "In the study in r²SCAN, the last hole at a charge of +1 is bound hardly more deeply, if at all, than one that traps itself in the perfect crystal, which gains 0.62 eV with its self-interaction avoided. So it may belong or pass to the host, and that charge may not be stable. In our tests on nine oxides of Zn, Cd or main-group metals, DD-RSH-CAM's gap was always wider than the measured one, by 0.7 eV on average. So this gap may be too wide, and levels may lie nearer one edge or both than is given.", "The remaining notes are on the crystal's structure and ground state.", "The crystal lies 36 meV per atom above another structure of this formula, one from the Materials Project in space group P4_2/mnm."]}, "run_times": {"this_property": ["Our DFT code, r²SCAN DFPT permittivity and Born charges with their ground state (12 atoms, 150 k-points, further k-points of its own for the field's response): 17 s on 16 vCPUs (AMD EPYC).", "Our DFT code, RPA@r²SCAN dielectric matrix at one q-point with its ground state (12 atoms, 4 k-points, 983 empty bands, 150 eV screening cutoff): 16 s on 16 vCPUs (AMD EPYC).", "Our DFT code, DD-RSH-CAM single point (12 atoms, 108 k-points): 31 s on 16 vCPUs (AMD EPYC).", "Our DFT code, r²SCAN single point (12 atoms, 96 k-points): 5 s on 4 vCPUs (AMD EPYC).", "Our DFT code, HSE06 single point (12 atoms, 108 k-points): 21 s on 16 vCPUs (AMD EPYC).", "Our DFT code, r²SCAN single point with band energies (12 atoms, 216 k-points, bands at 4 k-points): 8 s on 4 vCPUs (AMD EPYC).", "Our DFT code, r²SCAN DFPT Γ-point phonons, permittivity and Born charges with their ground state (12 atoms, 150 k-points, further k-points of its own for the field's response): 25 s on 16 vCPUs (AMD EPYC).", "pydefect, finite-size charge corrections, 16 runs: 2 to 4 s each on 4 vCPUs, summing to 45 s.", "Its runs, timed or not, include those on the perfect crystal, and the semilocal search for the defect's structures."]}}